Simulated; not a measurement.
{"formula": "RhZnSn", "space_group": "P4/nmm", "property": "Mössbauer parameters", "of": {"nucleus": "119Sn"}, "method": {"name": "r²SCAN", "program": "dft", "known_error": "In our tests its isomer shifts missed 27 measured ones by 0.12 mm/s on average, and its splittings were typically a quarter off, and too large for tin(II)."}, "notes": ["The parameters are for atoms at rest. Velocities are for the γ ray of 23.87 keV. The splitting has the sign of eQVzz, for the excited level's tabulated quadrupole moment Q of −132 mb (Stone, IAEA, INDC(NDS)-0833, 2021).", "The isomer shift is against CaSnO₃ or SnO₂, from the density at the nucleus by a straight line that is fitted to the measured shifts of 27 sites. How well it ranks similar crystals hasn't been tested.", "Spin–orbit coupling is left out, which can move the gradients at and beside Sn. In our tests it moved some heavy elements' by next to nothing, and Bi's in Bi₂Se₃ by over half."], "values": {"sites": {"Sn": {"isomer_shift_mm_per_s": 1.86, "quadrupole_splitting_mm_per_s": -0.07, "Vzz_1e21_V_per_m2": 0.8, "asymmetry": 0, "Vzz_axis": "along c (towards a neighbouring Rh)"}}}, "structure": {"origin_choice": 2, "cell": {"a": 3.636, "c": 7.626}, "sites": [["Rh", "2c", 0.25, 0.25, 0.2578], ["Zn", "2a", 0.75, 0.25, 0], ["Sn", "2c", 0.25, 0.25, 0.6295]], "relaxed_in": "r²SCAN", "starting_structure": "a calculated one from the Alexandria database"}, "ground_state": {"method": "r²SCAN", "program": "dft", "energy_above_hull_meV_per_atom": 78, "magnetic_order": "none"}, "notes_on_the_results": {"notes": ["By Löwdin's projections, Sn's valence shell holds 1.45 s and 2.64 p electrons, of which the p orbital along the axis of Vzz holds 0.95 electrons, and the two across it 0.85 each on average. These counts move charge from anions to cations, so they compare only between sites with like neighbours, and to about 0.03 electron. In our tests an imbalance of under 0.2 electron followed the gradient poorly. In a few test crystals an s electron was worth about +3.6 mm/s of shift, and a p electron −0.4."]}, "run_times": {"this_property": ["r²SCAN single point with electric field gradients (6 atoms, 4,046 k-points): 14 s on 16 vCPUs (AMD EPYC).", "r²SCAN single point with electric field gradients (6 atoms, 1,960 k-points): 25 s on 4 vCPUs (AMD EPYC).", "r²SCAN single point (6 atoms, 968 k-points): 18 s on 4 vCPUs (AMD EPYC).", "Together these used 6.6 vCPU-minutes."]}}